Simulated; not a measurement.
{"formula": "BaTiO3", "space_group": "P6_3/mmc", "property": "spin–orbit splittings at the band edges", "method": {"name": "r²SCAN with spin–orbit coupling", "program": "dft", "known_error": "In our tests on 11 semiconductors with no atom heavier than tellurium, r²SCAN's split-off energies were typically 5% under the measured ones (in Carrier and Wei, arXiv:cond-mat/0403409), while its gaps are usually too narrow, and its spin splittings have had only one test against measurement (Sakano et al., arXiv:1205.3005)."}, "notes": ["The bands, and so the gap, were made self-consistent with spin–orbit coupling, with no atom moved.", "The crystal has an inversion, which with time reversal keeps every level twofold, so no band's spins are split.", "The remaining notes are on the crystal's structure and ground state.", "The crystal lies 8 meV per atom above another structure of this formula, a measured one (COD 9016624) in space group R3m.", "A real form can lie above another if it is made at high pressure or temperature. DFT can also misrank two forms, as r²SCAN puts rutile above anatase, and hcp Co above bcc.", "The gap in r²SCAN is typically 20 to 30% too narrow, by our tests."], "values": {"r²SCAN_gap_without_the_coupling_eV": 2.24, "r²SCAN_gap_with_the_coupling_eV": 2.24, "valence_top_at": "Γ", "conduction_bottom_at": "Γ", "valence_spin_splitting_meV": 0, "valence_spin_splitting_coefficient_α_eV_Å": 0, "conduction_spin_splitting_meV": 0, "conduction_spin_splitting_coefficient_α_eV_Å": 0}, "measured": ["Measured on BaTiO3 (P4mm): band gap 3.2 eV.", "Measured on BaTiO3 (P4mm): band gap 3.1 eV (powder, diffuse reflectance).", "Measured on BaTiO3 (tetragonal perovskite): band gap 3.2 eV (approximate value)."], "structure": {"cell": {"a": 5.727, "c": 13.954}, "sites": [["Ba", "2b", 0, 0, 0.25], ["Ba", "4f", "1/3", "2/3", 0.097], ["Ti", "2a", 0, 0, 0], ["Ti", "4f", "1/3", "2/3", 0.6537], ["O", "6h", 0.5179, 0.0358, 0.25], ["O", "12k", 0.1652, 0.3304, 0.5806]], "relaxed_in": "r²SCAN", "starting_structure": "a measured one from the Crystallography Open Database"}, "ground_state": {"method": "r²SCAN", "program": "dft", "energy_above_hull_meV_per_atom": 8, "magnetic_order": "none"}, "notes_on_the_results": {"notes": ["Without the coupling, neither edge is a threefold level that lies clear of the other bands, so no split-off energy is given."]}, "run_times": {"this_property": ["r²SCAN+SOC single point with band energies (30 atoms, 32 k-points, with a search for the band edges over many further k-points): 18 s on 16 vCPUs (AMD EPYC)."]}}